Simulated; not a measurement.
{"formula": "Sr2MgMoO6", "space_group": "I4/m", "property": "point defect", "of": {"defect": "Nb on Mo's site"}, "method": {"name": "r²SCAN supercell at one k-point, searched from several starting structures in PBEsol, relaxed in VASP, given its energies by single points in our DFT code, corrected for its size, and set against HSE06's band edges", "program": "VASP 6.6.1 for the supercells' structures, with our DFT code for their energies, our DFT code for the band edges and the permittivity, and pydefect 0.10.1 for the correction", "known_error": "Twenty-four acceptors' levels were 0.26 eV from measured ones on average, and mostly too deep, and localised holes were up to 0.8 eV too deep; formation energies were 0.5 eV off for Schottky and Frenkel pairs, nearly all in halides, and a like calculation of neutral oxygen vacancies was 0.8 eV off. All those tests but the oxygen vacancies' had VASP's energies for the supercells, and not our DFT code's. The cells weren't relaxed again in our DFT code, which would usually change the energies only slightly. A capture's relaxation and emission peak are more sensitive to that."}, "notes": ["Charges from +1 to −1 were calculated, in a supercell of 60 atoms whose images lie 9.6 Å apart. There, at one mean-value k-point, away from Γ, VASP relaxed ten defect structures with PBEsol, and then, with r²SCAN, the best at each charge that the defect held. A relaxation stops, often at its first step in the second functional, once it is predicted to gain under 4 meV more in the first or 8 meV in the second, and that gain is counted. One that runs out of steps may have up to 50 meV left. The size correction (after Kumagai and Oba) uses a static permittivity of 21 to 25 by axis.", "Where Nb has a partly filled d or f shell, its levels are less sure, since r²SCAN misplaces such a shell.", "The remaining notes are on the crystal's structure and ground state.", "A measured crystal that otherwise matches it is reported with a distortion to a lower symmetry, which the calculated one lacks.", "The gap in r²SCAN is typically 20 to 30% too narrow, by our tests."], "caution": "Some of these results are doubtful; see the notes after them.", "values": {"host_band_gap_eV": 3.54, "stable_charges": null, "transition_levels": [{"charges": "+1/0", "above_valence_band_eV": null, "below_conduction_band_eV": null}, {"charges": "0/-1", "above_valence_band_eV": null, "below_conduction_band_eV": null}], "formation_energy_with_fermi_level_at_valence_band_top_eV": {"+1": null, "0": 1.29, "-1": 2.21}, "formation_energy_with_fermi_level_in_mid_gap_eV": 0.43, "growth_for_these_energies": {"favours_the_defect": "most", "chemical_potentials_from_elements_at_0_K_eV": {"Nb": -9.49, "Mo": -7.83}, "in_equilibrium_with": ["O₂ gas at 1000 K and 1 bar", "solid MgO from the Materials Project", "solid SrO from the Materials Project", "solid Sr₃MgNb₂O₉ from our own calculations"]}, "unpaired_electrons": {"+1": null, "0": 1, "-1": 0}, "capture_of_a_carrier": {"charge_before": 0, "captures": "electron", "zero_phonon_line_eV": 2.63, "relaxation_energy_eV": 1.02, "mean_phonon_energy_meV": 50, "huang_rhys_factor": 20.5, "classical_barrier_to_nonradiative_capture_eV": 0.64, "emission_peak_if_radiative_eV": 1.61, "emission_width_at_300_K_eV": 0.61}}, "structure": {"cell": {"a": 5.559, "c": 7.96}, "sites": [["Sr", "4d", 0, 0.5, 0.25], ["Mg", "2a", 0, 0, 0], ["Mo", "2b", 0, 0, 0.5], ["O", "4e", 0, 0, 0.259], ["O", "8h", 0.2239, 0.2946, 0]], "relaxed_in": "r²SCAN", "starting_structure": "a calculated one from the Materials Project"}, "ground_state": {"method": "r²SCAN", "program": "our DFT code", "energy_above_hull_meV_per_atom": 0, "magnetic_order": "none"}, "notes_on_the_results": {"notes": ["Aligned by the mean electrostatic potential, HSE06's valence-band top lies 0.73 eV below r²SCAN's, and its conduction-band bottom 0.24 eV above r²SCAN's, whose gap is 2.57 eV with the supercell's settings. Unless it is said below, a deep level stays put while those edges move, so its depth changes by that edge's shift.", "The formation energies and levels are from single points in our DFT code with r²SCAN, at the same k-point, on the structures that VASP relaxed: the perfect cell's and the defect's at charges of +1, 0 and −1, and also as the trapped hole distorts it. The elements' energies are our DFT code's too, as the chemical potentials are. The structures, the spins, the orbitals that decide which states count and the relaxation that follows a capture are VASP's. So are r²SCAN's own gap and band edges above, and the energy by which the perfect crystal traps a carrier, which therefore compares only roughly with the energies here.", "The level (+1/0) isn't settled, since if the localised hole comes out too deep, it comes out too near the valence band. At the level (0/−1) the hole is localised on a single O (one with 1 Mg, 1 Nb and 4 Sr neighbours). Its energy is taken from the orbital that it empties, in the distorted cell with that orbital filled, since r²SCAN would spread it out, and moves with the valence-band top from r²SCAN to HSE06.", "At a charge of −1, it has 6 O at 1.99 Å, where Mo had 6 O at 1.91 Å. At a charge of +1, it has 6 O at 1.88 to 2.17 Å, where Mo had 6 O at 1.91 Å, and one O atom has moved 1.3 Å off its site, and two O have formed a bond of 1.51 Å. At a charge of 0 the defect has the localised hole. 64% of its orbital is on one O, with 20% in all on two more O nearby. The first O's bond to Nb, of 2.00 Å, lengthens by 0.13 Å, its bond to Mg, of 2.01 Å, lengthens by 0.02 Å, and its 4 bonds to Sr, of 2.62 to 2.89 Å, lengthen by between 0.00 and 0.13 Å. Farther out, two O at 2.82 Å move most, by 0.18 to 0.21 Å.", "At a charge of 0 the defect can capture an electron from the conduction-band bottom, which frees 2.63 eV. The atoms then move, by 2.9 amu^½ Å in mass-weighted distance, and give 1.02 eV to phonons, so the emission peaks at 1.61 eV. Of that relaxation, 0.37 eV is the correction for the cell's size, mostly for the ions' polarisation beyond it. The motion and its forces are only those within the cell. By the forces that set off that motion, the phonons' mean energy is 50 meV, and so the Huang–Rhys factor is 21. That makes the band 0.53 eV wide at half its height in the cold, and 0.61 eV at 300 K. The two states' parabolas cross 0.64 eV up, which is the classical barrier to capture without light. Any error in HSE06's gap passes into these energies. Stiff modes rule the phonons' mean energy, so the Huang–Rhys factor is a lower bound. This isn't the light of a transition within Nb's own d or f shells, which wasn't calculated. The electron is taken from its band's edge, though by this method it first traps itself in this crystal, by 0.33 eV, which would lower the zero-phonon line by as much. In our tests in GaN, this method's emission peaks were 0.15 to 0.9 eV too low.", "By this method a hole also traps itself in the perfect crystal, by 0.55 eV, so no more than the rest of its depth binds it to the defect.", "O₂ is taken as no richer than at 1000 K and 1 bar, and all else is at 0 K. With the Fermi level less than 1.34 eV below the conduction-band bottom its energy is below zero, so it would form until it had pushed the Fermi level back.", "The charge 0 is stable by only 0.15 eV, which is within this method's error, so it may not be stable at all. This Nb has no valence electron left to give once the defect's charge is −1, so at +1 the further holes are on the host's atoms. Only the nearest neighbours are listed, so longer bonds may be left out. In such a compound of Mo, HSE06's gap may be too wide as well as too narrow, and the levels' depths err with it. The edges' error also passes into the formation energies of charged states, and of those with a shallow or localised carrier.", "With two or more holes, this defect may have a lower structure than the search found, since two O atoms can then bond, and not every pair was tried. So the values that this is likeliest to change aren't given, and the others are for the structures that were found."]}, "run_times": {"this_property": ["Our DFT code, r²SCAN single point, 6 runs: from 7 s (10 atoms, 4×4×4 k-mesh) to 75 s (60 atoms, 1 k-point, spin-polarised) on 4 vCPUs, summing to 3.3 min.", "Our DFT code, HSE06 single point with band energies (10 atoms, 4×4×4 k-mesh, bands at 3 k-points): 27 s on 16 vCPUs (AMD EPYC).", "Our DFT code, r²SCAN single point with band energies, 2 runs (10 atoms, 6×6×6 k-mesh): 8 s (bands at 4 k-points) and 20 s (bands at 16 k-points) on 4 vCPUs.", "Our DFT code, r²SCAN DFPT Γ-point phonons, permittivity and Born charges with their ground state (10 atoms, 5×5×5 k-mesh, further k-points of its own for the field's response): 13 s on 16 vCPUs (AMD EPYC).", "pydefect, finite-size charge corrections, 16 runs: 1 to 4 s each on 4 vCPUs, summing to 42 s.", "Its runs, timed or not, include those on the perfect crystal, and any on an element, but not those behind its hull of competing phases."]}}